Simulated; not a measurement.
{"formula": "C8H9NO3", "space_group": "P-1", "property": "refractive index and optical absorption", "method": {"name": "r²SCAN+rVV10 by independent particles, moved to HSE06's gap, without excitons, local fields, phonons or spin–orbit coupling", "program": "dft", "known_error": "In our tests on three crystals of molecules or rare-gas atoms the refractive index was 6 to 9% too high, partly because their relaxed cells are denser than the measured ones."}, "notes": ["Local fields, which are strong in a molecule or a molecular ion, would lower the index most along its bonds, and can halve the birefringence, though they hardly changed a carbonate's.", "The onsets rest on HSE06's gap, which is too narrow in such crystals, and leave out excitons, which lower a real edge and so take back much of that error, or reverse it. In our two tests, that gap lay 0.3 and 0.4 eV above the measured edge of absorption.", "The remaining notes are on the crystal's structure and ground state.", "In a crystal of molecules, the gap in r²SCAN+rVV10 was typically 35 to 45% narrower than by G₀W₀ in our tests."], "values": {"refractive_index_at_long_wavelengths": 1.79, "electronic_permittivity": 3.2, "refractive_index_at_589_nm": 1.86, "refractive_index_at_589_nm_by_polarisation": {"at 52° from b": 1.53, "at 42° from b": 1.91, "at 32° from a": 2.1}, "birefringence_at_long_wavelengths": 0.451, "birefringence_at_589_nm": 0.573, "abbe_number": 12, "onset_of_direct_absorption_at_1_per_μm_eV": 3.52, "onset_above_band_gap_eV": 0.04, "onset_of_direct_absorption_at_10_per_μm_eV": 3.6, "direct_absorption_at_589_nm_per_μm": 0, "efficiency_of_an_ideal_solar_cell_0.5_μm_thick_by_direct_absorption_percent": 1.2}, "structure": {"cell": {"a": 6.997, "b": 7.274, "c": 7.712, "alpha": 98.72, "beta": 97.81, "gamma": 109.29}, "sites": [["C", "2i", 0.0125, 0.2206, 0.2695], ["C", "2i", 0.0377, 0.7174, 0.8813], ["C", "2i", 0.0809, 0.2836, 0.9842], ["C", "2i", 0.0894, 0.7813, 0.575], ["C", "2i", 0.246, 0.222, 1.0052], ["C", "2i", 0.2912, 0.1449, 0.1611], ["C", "2i", 0.4128, 0.3367, 0.7612], ["C", "2i", 0.437, 0.6953, 0.3507], ["H", "2i", 0.0171, 0.3266, 0.5418], ["H", "2i", 0.042, 0.3328, 0.8634], ["H", "2i", 0.1343, 0.9276, 0.5396], ["H", "2i", 0.1685, 0.669, 0.8946], ["H", "2i", 0.2261, 0.7435, 0.6073], ["H", "2i", 0.3831, 0.5697, 0.415], ["H", "2i", 0.3075, 0.7174, 0.2725], ["H", "2i", 0.4582, 0.1277, 0.8964], ["H", "2i", 0.4849, 0.1706, 0.5441], ["O", "2i", 0.1725, 0.1534, 0.2883], ["O", "2i", 0.3277, 0.4574, 0.7416], ["O", "2i", 0.4221, 0.0703, 0.1886], ["N", "2i", 0.3757, 0.2188, 0.8843]], "relaxed_in": "r²SCAN+rVV10", "starting_structure": "a measured one from the Crystallography Open Database"}, "ground_state": {"method": "r²SCAN+rVV10", "program": "dft", "energy_above_hull_meV_per_atom": 186, "magnetic_order": "none"}, "notes_on_the_results": {"notes": ["Every transition is moved up by 0.76 eV, which makes the least direct gap 3.48 eV, as in HSE06. That is also its band gap.", "The transition across r²SCAN+rVV10's least direct gap, at Γ, is forbidden or nearly so: its Kane energy 2|p|²/m is under 0.01 eV. The first transition at that point whose mean Kane energy is 1 eV or more lies 0.28 eV higher.", "Some polarisation reaches 1 per μm at 3.50 eV, and at 3.83 eV all of them do, a spread of 0.33 eV. The first polarisation lies at 34° from a and the last at 43° from c, 81° apart.", "Up to 10 eV, the mean ε₂, smoothed by 0.1 eV, has 5 peaks, of which the lowest in energy and the most prominent are 5.3 at 3.8 eV, 3.3 at 5.2 eV, 2.2 at 6.9 eV and 2.1 at 7.9 eV.", "The remaining notes are on the crystal's structure and ground state.", "Its volume ends 6% smaller than in the measured structure from which it began. The calculation leaves out thermal and zero-point expansion."]}, "run_times": {"this_property": ["HSE06 single point with band energies (42 atoms, 36 k-points, bands at 6 k-points): 38 s on 16 vCPUs (Intel Xeon).", "r²SCAN+rVV10 single point with independent-particle optics (42 atoms, 48 k-points, 158 bands, k·p interpolation between the k-points): 20 s on 16 vCPUs (Intel Xeon).", "r²SCAN+rVV10 single point with independent-particle optics (42 atoms, 48 k-points, 1 k-point for the optics, 57 empty bands): 27 s on 16 vCPUs (Intel Xeon).", "Together these used 23 vCPU-minutes."]}}